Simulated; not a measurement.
{"formula": "AgMg2GaTe4", "space_group": "I-42m", "property": "point defect", "of": {"defect": "Ni on Mg's site"}, "method": {"name": "r²SCAN+rVV10 supercell at one k-point, searched from several starting structures in PBEsol, corrected for its size, and set against HSE06's band edges", "program": "VASP 6.6.1, with our DFT code for the band edges and the permittivity, and pydefect 0.10.1 for the correction", "known_error": "Twenty-nine levels of Ti to Cu, nearly all in tetrahedral semiconductors, were 0.2 eV from measured ones on average, but both in gaps of over 3.5 eV were 0.8 too high; formation energies were 0.5 eV off for Schottky and Frenkel pairs, nearly all in halides, and a like calculation of neutral oxygen vacancies was 0.8 eV off."}, "notes": ["Charges from +4 to −2 were calculated, in a supercell of 48 atoms whose images lie 11.9 Å apart. There, at one mean-value k-point, away from Γ, VASP relaxed 31 defect structures with PBEsol, and then, with r²SCAN+rVV10, the best at each charge that the defect held. A relaxation stops, often at its first step in the second functional, once it is predicted to gain under 4 meV more in the first or 8 meV in the second, and that gain is counted. One that runs out of steps may have up to 50 meV left. The size correction (after Kumagai and Oba) uses a static permittivity of 8.9.", "Where Ni has a partly filled d or f shell, its levels are less sure, since r²SCAN misplaces such a shell.", "The remaining notes are on the crystal's structure and ground state.", "r²SCAN+rVV10 puts Cu's and Ag's filled d levels too high, so such a compound's gap is typically 0.6 to 1.1 eV too narrow, and can close.", "With spin–orbit coupling a gap in r²SCAN+rVV10 is usually too narrow, so it needn't be nearer the real one than the gap without."], "caution": "Some of these results are doubtful; see the notes after them.", "values": {"host_band_gap_eV": 2.18, "stable_charges": [1, 0, -1], "transition_levels": [{"charges": "+1/0", "above_valence_band_eV": 0.23, "below_conduction_band_eV": 1.95}, {"charges": "0/-1", "above_valence_band_eV": 1.33, "below_conduction_band_eV": 0.85}], "formation_energy_with_fermi_level_at_valence_band_top_eV": {"+2": 1.05, "+1": 0.55, "0": 0.77, "-1": 2.1, "-2": 4.38}, "formation_energy_with_fermi_level_in_mid_gap_eV": 0.77, "growth_for_these_energies": {"favours_the_defect": "most", "chemical_potentials_from_elements_at_0_K_eV": {"Ni": -0.22, "Mg": -1.8}, "in_equilibrium_with": ["the phases into which the crystal would decompose, in its place", "elemental Ag", "solid MgTe from the Materials Project", "solid AgGaTe₂ from the Materials Project", "solid NiTe₂ from the Materials Project", "solid Ni₃GaTe₂ from OQMD"]}, "unpaired_electrons": {"+1": 3, "0": 2, "-1": 1}, "capture_of_a_carrier": {"charge_before": -1, "captures": "hole", "zero_phonon_line_eV": 1.33, "relaxation_energy_eV": 0.14, "mean_phonon_energy_meV": 19, "huang_rhys_factor": 7.2, "classical_barrier_to_nonradiative_capture_eV": 2.54, "emission_peak_if_radiative_eV": 1.19, "emission_width_at_300_K_eV": 0.2}}, "structure": {"cell": {"a": 6.403, "c": 12.398}, "sites": [["Ag", "2a", 0, 0, 0], ["Mg", "4d", 0, 0.5, 0.25], ["Ga", "2b", 0, 0, 0.5], ["Te", "8i", 0.2383, 0.2383, 0.3792]], "relaxed_in": "r²SCAN+rVV10", "starting_structure": "a calculated one from the Alexandria database"}, "ground_state": {"method": "r²SCAN+rVV10", "program": "our DFT code", "energy_above_hull_meV_per_atom": 15, "magnetic_order": "none"}, "notes_on_the_results": {"notes": ["Aligned by the mean electrostatic potential, HSE06's valence-band top lies 0.29 eV below r²SCAN+rVV10's, and its conduction-band bottom 0.16 eV above r²SCAN+rVV10's, whose gap is 1.73 eV with the supercell's settings. These values leave out spin–orbit coupling, which narrows the ground state's gap by 0.20 eV. Unless it is said below, a deep level stays put while those edges move, so its depth changes by that edge's shift.", "At a charge of 0, with two unpaired electrons and 76% of the atoms' spin on one Ni, it has 4 Te at 2.57 to 2.59 Å, where Mg had 4 Te at 2.78 Å. At a charge of −1, with one unpaired electron and 88% of the atoms' spin on one Ni, it has 4 Te at 2.54 to 2.58 Å, where Mg had 4 Te at 2.78 Å. At a charge of +1, with three unpaired electrons and 55% of the atoms' spin on one Ni, it has 4 Te at 2.55 Å, where Mg had 4 Te at 2.78 Å.", "These energies put the crystal 15 meV per atom above its competing phases of other formulas, which is within the functional's error, so it is taken as level with them, which narrows the chemical potentials' range or fixes them.", "At a charge of −1 the defect can capture a hole from the valence-band top, which frees 1.33 eV. The atoms then move, by 2.4 amu^½ Å in mass-weighted distance, and give 0.14 eV to phonons, so the emission peaks at 1.19 eV. Of that relaxation, 0.06 eV is the correction for the cell's size, mostly for the ions' polarisation beyond it. The motion and its forces are only those within the cell. By the forces that set off that motion, the phonons' mean energy is 19 meV, and so the Huang–Rhys factor is 7.2. That makes the band 0.12 eV wide at half its height in the cold, and 0.20 eV at 300 K. The two states' parabolas cross 2.5 eV up, which is the classical barrier to capture without light. Any error in HSE06's gap passes into these energies. Stiff modes rule the phonons' mean energy, so the Huang–Rhys factor is a lower bound. This isn't the light of a transition within Ni's own d or f shells, which wasn't calculated. In our tests in GaN, this method's emission peaks were 0.15 to 0.9 eV too low.", "These numbers aren't settled, and are only for information. With the Fermi level at the valence-band top, the formation energy came out at 2.70 eV at a charge of +4.", "With the Fermi level less than 0.08 eV below the conduction-band bottom its energy is below zero, so it would form until it had pushed the Fermi level back.", "At a charge of +2, where it isn't stable, the last carriers may be the band's own, which only so small a cell holds near the defect. The level (+1/0) lies inside r²SCAN's own valence band, and would leave the gap if it moved with that edge to HSE06's. An electron that might trap itself beside it wasn't sought. Only the nearest neighbours are listed, so longer bonds may be left out."]}, "run_times": {"this_property": ["Our DFT code, r²SCAN single point, 2 runs (8 atoms): 10 s (36 k-points) and 12 s (147 k-points) on 4 vCPUs (AMD EPYC).", "Our DFT code, r²SCAN single point with band energies, 3 runs (8 atoms): from 8 s (36 k-points, bands at 3 k-points) to 14 s (36 k-points, bands at 39 k-points) on 4 vCPUs (AMD EPYC), summing to 35 s.", "Our DFT code, HSE06 single point with band energies (8 atoms, 75 k-points, bands at 2 k-points): 93 s on 16 vCPUs (AMD EPYC).", "Our DFT code, r²SCAN DFPT Γ-point phonons, permittivity and Born charges with their ground state (8 atoms, 75 k-points, 7×7×7 k-mesh for the density and further k-points of its own for the field's response): 78 s on 16 vCPUs (AMD EPYC).", "pydefect, finite-size charge corrections, 35 runs: 2 to 3 s each on 4 vCPUs, summing to 74 s.", "Its runs, timed or not, include those on the perfect crystal, and any on an element, but not those behind its hull of competing phases."]}}